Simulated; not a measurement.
{"subject": "Diffusion of Cu in place of Ti, with one Ti vacancy, along the Σ7 (321)[-111] symmetric tilt boundary of TiN (rock salt)", "series": ["Vacancies, alone or with a guest, diffusing along the Σ7 (321)[-111] symmetric tilt boundary of TiN (rock salt), in which the moving element changes", "Diffusion of Cu in place of Ti, with one Ti vacancy, along grain boundaries of TiN (rock salt), in which the boundary changes"], "method": "Plane-wave PAW r²SCAN, at a cutoff of 510 eV, with no spin–orbit coupling, zero-point energy, tunnelling or entropy. The periodic cell has 264 sites and one defect, 9.5 Å from its images. Its size is fixed, as are the atoms at its second boundary, 12.9 Å away. The perfect crystal's cell has 128 sites, and meshes that are about as dense. The perfect crystal's lowest form was also relaxed in r²SCAN in a cell of 432 sites. That changes its lowest energy by -0.10 eV in r²SCAN, and the segregation energies count from there. PBEsol and RPBE take r²SCAN's change. The perfect crystal's barriers are still the smaller cell's. A learned potential proposed the defect's forms and the hops between them, some of several atoms at once, within about 4.5 Å of the boundary. An optimiser of ours then relaxed on r²SCAN's forces the forms that might be lowest, and the forms and saddles of the lowest routes, aiming at 0.03 eV/Å, on 4 k-points and with a Gaussian smearing of 0.25 eV. Those runs had no spin. It passed by those of the host's hops that the potential, corrected by the case's DFT results, put about 0.3 eV or more under their route's top. For some lesser hop it found only a path that stays under the route's top, and no saddle. Hops in which atoms pass from site to site in a ring round the cell were left out. Each relaxed hop was traced from end to end, in steps that move no atom by more than about 1 Å, so a short one may have no points but its ends and its top. No frequencies were calculated. Each energy is a single point on 22 k-points, with a search for lower electronic states, extrapolated from a smearing of 0.15 eV. There the program solves a few k-points and interpolates to the rest, and the search's trials take a coarser mesh. The other methods are such single points on r²SCAN's deciding structures, on 22 k-points, scaled to their own volume of TiN: PBEsol (480 eV, lengths × 0.9931) and RPBE (480 eV, lengths × 1.01). Lengths, charges and moments are r²SCAN's. A route is a chain of hops that carries Cu on without end, at least partly along the named direction, and its migration barrier is its highest point over that defect's lowest form. A guest and its vacancy or extra atom travel together, within about half the cell's width, so routes on which they part are left out. Of the host's atoms only Ti was sent from site to site, so forms and routes with antisites weren't sought, though any that turned up count. They could raise or lower the barrier. Each migration barrier counts from the lowest state in its own cell, so where the boundary binds the mover it can have a higher one than the crystal and still carry more.", "known_errors": "In random cases without a gap, a second search, twice as hard and on another potential, changed the easiest direction's value by 0.03 eV on average (2% of the mean value), and by over 0.1 eV in 4 of 32, and the other direction's by 0.02 eV on average (1% of the mean value), and by over 0.1 eV in 3 of 32. In tests, mostly of metals' grain boundaries, a new search in a cell of about twice the area changed the easiest direction's value by 0.15 eV on average (8% of the mean value), and by over 0.1 eV in 7 of 12, and the other direction's by 0.13 eV on average (6% of the mean value), and by over 0.1 eV in 3 of 11. One ordered boundary or interface at 0 K isn't a real one, which is more disordered and has many routes. ", "lab_check": "Too few measurements could be compared to pass or fail our migration barriers in conducting compounds. The mean error of r²SCAN was 1.56 eV for 3 loosely measured activation energies of guests in films of TiN (205% of their size, with all of ours too high). Such measurements disagree widely, and a film may have open gaps between its grains.", "clean_boundary": {"method": "r²SCAN", "crystal": "rock salt", "sigma": 7, "disorientation_deg": 38.21, "energy_J_m2": 2.45, "excess_volume_A": 0.44, "work_of_separation_J_m2": 2.92, "roomiest_hole_radius_A": 1.97, "roomiest_hole_radius_in_the_bulk_A": 1.83, "repeat_in_coincidence_cells": 1, "found_by": "A search of 1,508 trials on interatomic potentials, ranked by the learned PET-MAD, varied the grains' slide, the boundary's number of atoms and its repeat, at the crystal's composition. r²SCAN relaxed the lowest candidates, and this is the lowest of those that ended soundly, or the simplest that ties with it. Another form lies within 3% of its energy."}, "in_the_perfect_crystal": [{"defect": "Cu in place of Ti, with one Ti vacancy", "searched": {"PET-MAD": {"starts": 20, "forms": 4, "paths": 11}, "r²SCAN": {"forms": 4, "paths": 2}}, "forms": [{"form": "A", "Cu": {"neighbours_A": {"N": [2.11, 2.13, 2.17, 2.18, 2.25, 2.27]}, "next_atom_beyond_those_A": 2.9, "Voronoi_volume_A3": 10.3, "from_the_nearest_Ti_site_A": 0.1, "Bader_charge_e": 0.77}, "emptiest_Ti_site_before_it_was_emptied": {"neighbours_A": {"N": [2.12, 2.12, 2.12, 2.12, 2.12, 2.12]}, "next_atom_beyond_those_A": 2.99, "Voronoi_volume_A3": 9.5}, "nearest_atom_to_that_site_now_A": 2.18, "Cu_to_that_A": 5.88, "over_the_lowest_form_eV": {"r²SCAN": 0.0}}, {"form": "B", "Cu": {"neighbours_A": {"N": [2.11, 2.14, 2.18, 2.19, 2.23, 2.26]}, "next_atom_beyond_those_A": 2.91, "Voronoi_volume_A3": 10.3, "from_the_nearest_Ti_site_A": 0.09, "Bader_charge_e": 0.77}, "emptiest_Ti_site_before_it_was_emptied": {"neighbours_A": {"N": [2.12, 2.12, 2.12, 2.12, 2.12, 2.12]}, "next_atom_beyond_those_A": 2.99, "Voronoi_volume_A3": 9.5}, "nearest_atom_to_that_site_now_A": 2.18, "Cu_to_that_A": 5.11, "over_the_lowest_form_eV": {"r²SCAN": 0.0}}, {"form": "C", "Cu": {"neighbours_A": {"N": [1.91, 1.91, 2.23, 2.23]}, "next_atom_beyond_those_A": 2.64, "Voronoi_volume_A3": 10.6, "from_the_nearest_Ti_site_A": 0.59, "Bader_charge_e": 0.75}, "emptiest_Ti_site_before_it_was_emptied": {"neighbours_A": {"N": [2.12, 2.12, 2.12, 2.12, 2.12, 2.12]}, "next_atom_beyond_those_A": 2.99, "Voronoi_volume_A3": 9.5}, "nearest_atom_to_that_site_now_A": 2.17, "Cu_to_that_A": 2.4, "over_the_lowest_form_eV": {"r²SCAN": 0.03}}], "main_hops": [{"hop": 1, "between_forms": ["C", "C"], "atoms_that_move_A": [["Cu", 1.81]], "Cu_at_the_top": {"neighbours_A": {"N": [1.77, 1.77]}, "next_atom_beyond_those_A": 2.58, "Voronoi_volume_A3": 11.4, "Bader_charge_e": 0.62}, "top_over_its_two_ends_eV": {"r²SCAN": [0.23, 0.23]}, "top_over_the_lowest_form_eV": {"r²SCAN": 0.25}}, {"hop": 2, "between_forms": ["C", "C"], "atoms_that_move_A": [["Ti", 2.86]], "Ti_at_the_top": {"neighbours_A": {"N": [1.84, 1.9, 1.97, 2.19]}, "next_atom_beyond_those_A": 2.47, "Voronoi_volume_A3": 10.7, "Bader_charge_e": 1.91}, "top_over_its_two_ends_eV": {"r²SCAN": [2.88, 2.88]}, "top_over_the_lowest_form_eV": {"r²SCAN": 2.91}}], "lowest_route_in_any_direction": {"hops_in_a_repeat": 4, "repeat_A": 3.0, "highest_hop": 2, "migration_barrier_eV": {"r²SCAN": 2.91, "PBEsol": 3.0, "RPBE": 2.62}}}], "at_the_boundary": [{"defect": "Cu in place of Ti, with one Ti vacancy", "searched": {"PET-MAD": {"starts": 292, "forms": 330, "paths": 518}, "r²SCAN": {"forms": 26, "paths": 7, "further_tops_looked_at": 16}}, "forms": [{"form": "A", "Cu": {"height_A": 0.58, "neighbours_A": {"N": [2.07, 2.16, 2.18, 2.2]}, "next_atom_beyond_those_A": 2.73, "Voronoi_volume_A3": 13.0, "from_the_nearest_Ti_site_A": 0.76, "Bader_charge_e": 0.63}, "emptiest_Ti_site_before_it_was_emptied": {"height_A": 1.23, "neighbours_A": {"N": [2.0, 2.01, 2.02, 2.06]}, "next_atom_beyond_those_A": 2.52, "Voronoi_volume_A3": 10.8}, "nearest_atom_to_that_site_now_A": 2.03, "Cu_to_that_A": 2.94, "over_the_lowest_form_eV": {"r²SCAN": 0.0}}, {"form": "B", "Cu": {"height_A": 0.9, "neighbours_A": {"N": [1.87, 1.92, 2.22]}, "next_atom_beyond_those_A": 2.71, "Voronoi_volume_A3": 13.3, "from_the_nearest_Ti_site_A": 1.27, "Bader_charge_e": 0.54}, "emptiest_Ti_site_before_it_was_emptied": {"height_A": 1.23, "neighbours_A": {"N": [2.0, 2.01, 2.02, 2.06]}, "next_atom_beyond_those_A": 2.52, "Voronoi_volume_A3": 10.8}, "nearest_atom_to_that_site_now_A": 1.91, "Cu_to_that_A": 1.91, "over_the_lowest_form_eV": {"r²SCAN": 0.04}}, {"form": "C", "Cu": {"height_A": 0.68, "neighbours_A": {"N": [2.06, 2.15, 2.15, 2.18]}, "next_atom_beyond_those_A": 2.75, "Voronoi_volume_A3": 13.0, "from_the_nearest_Ti_site_A": 0.68, "Bader_charge_e": 0.65}, "emptiest_Ti_site_before_it_was_emptied": {"height_A": 1.29, "neighbours_A": {"N": [2.0, 2.01, 2.13, 2.14, 2.17]}, "next_atom_beyond_those_A": 2.52, "Voronoi_volume_A3": 10.3}, "nearest_atom_to_that_site_now_A": 2.01, "Cu_to_that_A": 2.88, "over_the_lowest_form_eV": {"r²SCAN": 0.06}}, {"form": "D", "Cu": {"height_A": 0.58, "neighbours_A": {"N": [1.89, 1.91]}, "next_atom_beyond_those_A": 2.56, "Voronoi_volume_A3": 13.8, "from_the_nearest_Ti_site_A": 1.23, "Bader_charge_e": 0.44}, "emptiest_Ti_site_before_it_was_emptied": {"height_A": 1.59, "neighbours_A": {"N": [2.02, 2.11, 2.11, 2.14, 2.14, 2.22]}, "next_atom_beyond_those_A": 2.86, "Voronoi_volume_A3": 9.5}, "nearest_atom_to_that_site_now_A": 2.14, "Cu_to_that_A": 2.18, "over_the_lowest_form_eV": {"r²SCAN": 1.31}}, {"form": "E", "Cu": {"height_A": 0.68, "neighbours_A": {"N": [2.06, 2.08, 2.11, 2.2]}, "next_atom_beyond_those_A": 2.69, "Voronoi_volume_A3": 12.3, "from_the_nearest_Ti_site_A": 0.86, "Bader_charge_e": 0.49}, "emptiest_Ti_site_before_it_was_emptied": {"height_A": 1.29, "neighbours_A": {"N": [2.0, 2.01, 2.13, 2.14, 2.17]}, "next_atom_beyond_those_A": 2.52, "Voronoi_volume_A3": 10.3}, "nearest_atom_to_that_site_now_A": 1.83, "Cu_to_that_A": 3.72, "host_atoms_well_off_their_sites": 1, "over_the_lowest_form_eV": {"r²SCAN": 2.68}}], "main_hops": [{"hop": 1, "between_forms": ["D", "E"], "atoms_that_move_A": [["Ti", 1.73], ["Cu", 1.49]], "Cu_at_the_top": {"height_A": 0.56, "neighbours_A": {"N": [2.03, 2.09, 2.13, 2.37]}, "next_atom_beyond_those_A": 2.73, "Voronoi_volume_A3": 12.5, "Bader_charge_e": 0.48}, "top_over_its_two_ends_eV": {"r²SCAN": [1.67, 0.3]}, "top_over_the_lowest_form_eV": {"r²SCAN": 2.98}}, {"hop": 2, "between_forms": ["one that isn't listed", "one that isn't listed"], "atoms_that_move_A": [["Ti", 3.04], ["Cu", 1.51]], "Cu_at_the_top": {"height_A": 0.53, "neighbours_A": {"N": [2.05, 2.11, 2.13, 2.35]}, "next_atom_beyond_those_A": 2.65, "Voronoi_volume_A3": 12.3, "Bader_charge_e": 0.61, "moment_muB": 0.01}, "top_over_the_lowest_form_eV": {"r²SCAN": 3.01}}], "lowest_route_along_[-111]": {"hops_in_a_repeat": 9, "repeat_A": {"[-111]": 2.44, "[1-45]": 4.57}, "highest_hop": 2, "migration_barrier_eV": {"r²SCAN": 3.01, "PBEsol": 3.19, "RPBE": 2.83}}, "lowest_route_along_[1-45]": {"hops_in_a_repeat": 9, "repeat_A": {"[-111]": 2.44, "[1-45]": 4.57}, "highest_hop": 2, "migration_barrier_eV": {"r²SCAN": 3.01, "PBEsol": 3.19, "RPBE": 2.83}}}], "result": {"in the perfect crystal": {"migration_barrier_eV": {"r²SCAN": 2.91, "PBEsol": 3.0, "RPBE": 2.62}}, "along [-111]": {"migration_barrier_eV": {"r²SCAN": 3.01, "PBEsol": 3.19, "RPBE": 2.83}}, "along [1-45]": {"migration_barrier_eV": {"r²SCAN": 3.01, "PBEsol": 3.19, "RPBE": 2.83}}, "segregation_energy_eV_negative_if_bound": {"r²SCAN": -1.67, "PBEsol": -1.79, "RPBE": -1.74}, "easiest_top_over_the_lowest_state_in_the_perfect_crystal_eV": {"r²SCAN": 1.34, "PBEsol": 1.4, "RPBE": 1.09}, "easiest_direction_less_the_perfect_crystal_eV": {"r²SCAN": 0.1, "PBEsol": 0.2, "RPBE": 0.21}, "agreement": "The methods agree on the sign. In r²SCAN, PBEsol and RPBE the migration barrier is higher along the boundary. They span 0.11 eV, or 52% of the largest.", "with_the_segregation_energy_counted": {"about": "That difference plus the segregation energy is the change in the activation energy of the flux that this defect carries, while it's dilute and in equilibrium with the perfect crystal. A strongly bound one soon fills its sites, and then gains less. Another defect may carry more.", "easiest_direction_less_the_perfect_crystal_eV": {"r²SCAN": -1.57, "PBEsol": -1.59, "RPBE": -1.53}, "agreement": "The methods agree on the sign. In r²SCAN, PBEsol and RPBE that flux has a lower activation energy along the boundary. They span 0.06 eV, or 4% of the largest."}, "log10_rates": {"about": "The common logarithm of (kT/h) exp(−E/kT), per second, with that migration barrier as E. The prefactor is assumed, and entropies and correlation are left out, so it may be off by a few powers of ten. It's for a defect that is already there.", "at_100_C": {"easiest direction": {"r²SCAN": -27.8, "PBEsol": -30.2, "RPBE": -25.3, "spread": 4.9}, "perfect crystal": {"r²SCAN": -26.4, "PBEsol": -27.6, "RPBE": -22.5, "spread": 5.1}}, "at_400_C": {"easiest direction": {"r²SCAN": -9.4, "PBEsol": -10.7, "RPBE": -8.0, "spread": 2.7}, "perfect crystal": {"r²SCAN": -8.6, "PBEsol": -9.3, "RPBE": -6.5, "spread": 2.8}}}}, "structures": {"of": "Cu in place of Ti, with one Ti vacancy, at the boundary, relaxed in r²SCAN", "cell_A": [[9.7738, -4.5713, 0.0], [2.4435, 9.1426, 0.0], [0.0, 0.0, 25.7566]], "boundary_at_z_A": 12.88, "symbols": "N N N N N N N N N N N N N N N N N N Ti Ti Ti Ti Ti Ti Ti Ti Ti Ti Ti Ti Ti Ti Ti Ti Ti Ti N N N N N N N N N N N N N N N N N N N N N N N N N N N N N N N N N N N N N N N N N N N N N N N N N N N N N N N N N N N N N N N N N N N N N N N N N N N N N N N N N N N N N N N N N N N N N N N N N N N N N N N N N N N N N N N N N N Ti Ti Ti Ti Ti Ti Ti Ti Ti Ti Ti Ti Ti Ti Ti Ti Ti Ti Ti Ti Ti Ti Ti Ti Ti Ti Ti Ti Ti Ti Ti Ti Ti Ti Ti Ti Ti Ti Ti Ti Ti Ti Ti Ti Ti Ti Ti Ti Ti Ti Ti Ti Ti Ti Ti Ti Ti Ti Ti Ti Ti Ti Ti Ti Ti Ti Ti Ti Ti Ti Ti Ti Ti Ti Ti Ti Ti Ti Ti Ti Ti Ti Ti Ti Ti Ti Ti Ti Ti Ti Ti Ti Ti Ti Ti Ti Ti Ti Ti Ti Ti Ti Ti Ti Ti Ti Ti Ti Ti Ti Ti Ti Cu", "lowest_form_A": [[-1.25, 2.78, 1.19], [3.69, 4.46, 1.52], [3.72, 4.38, 24.13], [-1.21, 2.72, 24.5], [-1.03, 5.62, 25.43], [1.4, 4.03, 25.71], [6.08, 2.78, 1.19], [11.02, 4.46, 1.52], [11.05, 4.38, 24.13], [6.12, 2.72, 24.5], [6.3, 5.62, 25.43], [8.72, 4.03, 25.71], [3.64, 7.35, 1.19], [8.58, 9.03, 1.52], [8.61, 8.95, 24.13], [3.68, 7.29, 24.5], [3.85, 10.19, 25.43], [6.28, 8.6, 25.71], [2.5, 2.85, 1.23], [0.11, 4.41, 1.47], [0.14, 4.35, 24.16], [2.49, 2.67, 24.47], [2.75, 5.68, 25.68], [2.63, 8.56, 25.68], [9.83, 2.85, 1.23], [7.44, 4.41, 1.47], [7.47, 4.35, 24.16], [9.82, 2.67, 24.47], [10.08, 5.68, 25.68], [9.96, 8.56, 25.68], [7.38, 7.42, 1.23], [5.0, 8.98, 1.47], [5.02, 8.92, 24.16], [7.38, 7.24, 24.47], [7.64, 10.25, 25.68], [7.51, 13.14, 25.68], [1.2, 6.07, 2.16], [1.18, 3.14, 2.72], [-1.24, 4.79, 3.26], [3.64, 6.41, 3.86], [3.63, 3.48, 4.43], [1.19, 5.11, 4.99], [1.19, 2.17, 5.57], [-1.25, 3.8, 6.12], [3.63, 5.44, 6.7], [1.2, 7.07, 7.24], [1.19, 4.13, 7.83], [1.2, 1.19, 8.4], [-1.25, 2.82, 8.96], [3.63, 4.46, 9.53], [1.19, 6.09, 10.06], [1.23, 3.14, 10.62], [-1.33, 4.83, 11.17], [3.67, 6.46, 11.63], [3.54, 3.59, 12.49], [1.07, 5.18, 12.83], [3.66, 6.32, 14.09], [-1.31, 4.72, 14.48], [1.25, 3.08, 15.12], [1.24, 5.96, 15.61], [3.67, 4.34, 16.13], [-1.2, 2.72, 16.73], [-1.2, 5.66, 17.33], [1.25, 4.02, 17.86], [1.26, 6.97, 18.43], [3.7, 5.34, 18.99], [-1.18, 3.7, 19.57], [1.25, 2.07, 20.1], [1.26, 5.01, 20.7], [1.25, 7.95, 21.25], [3.71, 6.32, 21.83], [-1.18, 4.69, 22.4], [1.26, 3.05, 22.93], [1.29, 5.99, 23.52], [8.53, 6.07, 2.16], [8.51, 3.14, 2.72], [6.09, 4.79, 3.26], [10.98, 6.41, 3.86], [10.96, 3.48, 4.42], [8.52, 5.11, 4.98], [8.52, 2.17, 5.56], [6.08, 3.81, 6.11], [10.97, 5.43, 6.7], [8.53, 7.07, 7.23], [8.52, 4.13, 7.82], [8.53, 1.19, 8.36], [6.05, 2.84, 8.94], [10.96, 4.44, 9.52], [8.52, 6.1, 10.05], [8.49, 3.15, 10.61], [6.06, 4.78, 11.24], [10.92, 6.32, 11.57], [10.8, 3.54, 12.55], [8.36, 5.1, 12.83], [10.97, 6.28, 14.1], [6.06, 4.67, 14.4], [8.55, 3.06, 15.05], [8.58, 6.0, 15.6], [11.01, 4.34, 16.15], [6.11, 2.74, 16.74], [6.13, 5.66, 17.3], [8.58, 4.03, 17.87], [8.58, 6.97, 18.43], [11.03, 5.34, 18.98], [6.14, 3.71, 19.58], [8.57, 2.08, 20.12], [8.59, 5.01, 20.7], [8.58, 7.95, 21.25], [11.04, 6.32, 21.82], [6.15, 4.7, 22.4], [8.59, 3.06, 22.93], [8.62, 5.99, 23.52], [6.08, 10.64, 2.16], [6.07, 7.71, 2.72], [3.65, 9.36, 3.27], [8.53, 10.98, 3.86], [8.52, 8.05, 4.43], [6.08, 9.68, 4.99], [6.07, 6.75, 5.56], [3.64, 8.38, 6.12], [8.52, 10.01, 6.7], [6.08, 11.64, 7.24], [6.07, 8.71, 7.83], [6.08, 5.77, 8.37], [3.63, 7.41, 8.96], [8.51, 9.03, 9.52], [6.05, 10.68, 10.13], [6.08, 7.73, 10.62], [3.62, 9.36, 11.33], [8.56, 11.01, 11.62], [8.43, 8.09, 12.51], [5.97, 9.64, 12.82], [8.57, 10.92, 14.07], [3.54, 9.18, 14.37], [6.11, 7.66, 14.99], [6.17, 10.56, 15.6], [8.56, 8.92, 16.15], [3.68, 7.3, 16.73], [3.7, 10.23, 17.27], [6.12, 8.6, 17.84], [6.13, 11.54, 18.41], [8.58, 9.91, 19.01], [3.7, 8.28, 19.57], [6.13, 6.65, 20.11], [6.15, 9.59, 20.69], [6.14, 12.52, 21.25], [8.6, 10.89, 21.83], [3.71, 9.27, 22.4], [6.15, 7.63, 22.93], [6.17, 10.56, 23.52], [-0.12, 1.53, 2.2], [2.42, 7.71, 2.75], [2.38, 4.82, 3.25], [-0.06, 6.4, 3.89], [-0.02, 3.49, 4.38], [-0.02, 0.53, 5.01], [2.42, 6.73, 5.57], [2.43, 3.8, 6.12], [-0.04, 5.43, 6.7], [-0.02, 2.5, 7.23], [2.41, 8.71, 7.84], [2.4, 5.78, 8.4], [2.45, 2.83, 8.93], [-0.03, 4.41, 9.58], [0.01, 1.57, 10.13], [2.44, 7.7, 10.73], [2.27, 4.8, 11.3], [-0.06, 6.45, 11.58], [-0.25, 0.56, 12.81], [-0.09, 6.26, 14.12], [2.28, 4.69, 14.31], [2.52, 7.54, 15.1], [0.11, 1.42, 15.53], [0.01, 4.36, 16.18], [2.52, 2.68, 16.65], [2.46, 5.62, 17.27], [2.47, 8.61, 17.86], [0.02, 2.41, 18.42], [0.01, 5.35, 19.02], [2.48, 3.7, 19.58], [2.48, 6.64, 20.09], [0.04, 0.44, 20.69], [0.06, 3.37, 21.28], [0.02, 6.3, 21.79], [2.48, 4.73, 22.44], [2.48, 7.62, 22.91], [0.02, 1.45, 23.6], [7.22, 1.53, 2.19], [9.75, 7.71, 2.75], [9.71, 4.82, 3.24], [7.27, 6.41, 3.89], [7.31, 3.49, 4.38], [7.3, 0.52, 5.0], [9.76, 6.73, 5.58], [9.77, 3.8, 6.12], [7.29, 5.44, 6.7], [7.3, 2.5, 7.2], [9.73, 8.72, 7.83], [9.74, 5.77, 8.4], [9.76, 2.82, 8.9], [7.29, 4.42, 9.55], [7.29, 1.55, 10.01], [9.81, 7.69, 10.74], [9.61, 4.78, 11.27], [7.3, 6.48, 11.58], [7.01, 3.44, 12.84], [7.2, 0.56, 12.79], [7.25, 6.28, 14.11], [9.62, 4.72, 14.34], [9.89, 7.59, 15.1], [7.31, 1.43, 15.66], [7.38, 4.33, 16.13], [9.82, 2.72, 16.78], [9.79, 5.64, 17.26], [9.78, 8.62, 17.89], [7.36, 2.41, 18.44], [7.34, 5.35, 18.99], [9.82, 3.72, 19.58], [9.81, 6.64, 20.09], [7.36, 0.44, 20.69], [7.38, 3.37, 21.28], [7.35, 6.3, 21.79], [9.81, 4.74, 22.45], [9.81, 7.63, 22.91], [7.35, 1.45, 23.61], [4.77, 6.1, 2.2], [7.31, 12.28, 2.75], [7.27, 9.4, 3.25], [4.82, 10.98, 3.89], [4.87, 8.06, 4.38], [4.86, 5.1, 5.0], [7.31, 11.3, 5.58], [7.32, 8.37, 6.11], [4.85, 10.0, 6.7], [4.85, 7.08, 7.23], [7.3, 13.28, 7.82], [7.27, 10.36, 8.41], [7.32, 7.41, 8.9], [4.85, 9.01, 9.61], [4.85, 6.11, 10.04], [7.32, 12.3, 10.74], [7.25, 9.36, 11.25], [4.95, 11.07, 11.77], [4.58, 8.15, 12.91], [4.71, 5.19, 12.79], [7.15, 9.37, 14.32], [7.41, 12.15, 15.09], [4.89, 5.98, 15.63], [4.93, 8.94, 16.06], [7.38, 7.32, 16.75], [7.37, 10.2, 17.32], [7.35, 13.17, 17.88], [4.9, 6.99, 18.42], [4.9, 9.92, 18.97], [7.37, 8.28, 19.58], [7.36, 11.21, 20.1], [4.92, 5.01, 20.69], [4.94, 7.94, 21.27], [4.9, 10.87, 21.78], [7.37, 9.3, 22.45], [7.37, 12.19, 22.91], [4.91, 6.02, 23.61], [0.04, 3.37, 13.46]], "top_of_the_easiest_route_A": [[-1.25, 2.78, 1.19], [3.69, 4.46, 1.52], [3.72, 4.38, 24.13], [-1.21, 2.72, 24.5], [-1.03, 5.62, 25.43], [1.4, 4.03, 25.71], [6.08, 2.78, 1.19], [11.02, 4.46, 1.52], [11.05, 4.38, 24.13], [6.12, 2.72, 24.5], [6.3, 5.62, 25.43], [8.72, 4.03, 25.71], [3.64, 7.35, 1.19], [8.58, 9.03, 1.52], [8.61, 8.95, 24.13], [3.68, 7.29, 24.5], [3.85, 10.19, 25.43], [6.28, 8.6, 25.71], [2.5, 2.85, 1.23], [0.11, 4.41, 1.47], [0.14, 4.35, 24.16], [2.49, 2.67, 24.47], [2.75, 5.68, 25.68], [2.63, 8.56, 25.68], [9.83, 2.85, 1.23], [7.44, 4.41, 1.47], [7.47, 4.35, 24.16], [9.82, 2.67, 24.47], [10.08, 5.68, 25.68], [9.96, 8.56, 25.68], [7.38, 7.42, 1.23], [5.0, 8.98, 1.47], [5.02, 8.92, 24.16], [7.38, 7.24, 24.47], [7.64, 10.25, 25.68], [7.51, 13.14, 25.68], [1.21, 6.06, 2.14], [1.19, 3.13, 2.72], [-1.23, 4.78, 3.26], [3.65, 6.4, 3.85], [3.64, 3.46, 4.42], [1.2, 5.09, 4.97], [1.2, 2.15, 5.56], [-1.24, 3.78, 6.1], [3.66, 5.41, 6.67], [1.22, 7.03, 7.22], [1.22, 4.1, 7.78], [1.22, 1.14, 8.37], [-1.24, 2.78, 8.92], [3.7, 4.42, 9.44], [1.2, 6.07, 9.99], [1.12, 3.08, 10.41], [-1.3, 4.76, 11.18], [3.79, 6.51, 11.62], [3.6, 3.49, 13.38], [1.09, 4.96, 12.83], [3.63, 6.37, 14.06], [-1.33, 4.78, 14.5], [1.23, 3.06, 15.16], [1.21, 6.02, 15.62], [3.67, 4.39, 16.2], [-1.24, 2.76, 16.74], [-1.22, 5.7, 17.32], [1.22, 4.06, 17.88], [1.23, 6.99, 18.44], [3.67, 5.36, 19.0], [-1.21, 3.73, 19.58], [1.24, 2.09, 20.12], [1.25, 5.03, 20.7], [1.24, 7.97, 21.26], [3.7, 6.33, 21.83], [-1.18, 4.7, 22.41], [1.26, 3.06, 22.94], [1.28, 5.99, 23.52], [8.54, 6.07, 2.15], [8.52, 3.13, 2.72], [6.1, 4.78, 3.25], [10.98, 6.39, 3.85], [10.97, 3.46, 4.42], [8.53, 5.1, 4.97], [8.52, 2.16, 5.54], [6.1, 3.79, 6.08], [10.98, 5.4, 6.68], [8.54, 7.04, 7.24], [8.54, 4.11, 7.78], [8.54, 1.16, 8.34], [6.1, 2.8, 8.9], [10.97, 4.39, 9.51], [8.56, 6.06, 10.07], [8.58, 3.08, 10.63], [6.06, 4.73, 11.26], [10.96, 6.33, 11.58], [10.8, 3.48, 13.04], [8.35, 5.08, 12.84], [10.92, 6.27, 14.13], [6.05, 4.74, 14.42], [8.52, 3.09, 15.07], [8.54, 6.03, 15.62], [10.98, 4.37, 16.17], [6.09, 2.78, 16.77], [6.11, 5.7, 17.31], [8.55, 4.06, 17.87], [8.56, 6.99, 18.45], [11.0, 5.36, 18.99], [6.13, 3.73, 19.59], [8.57, 2.09, 20.13], [8.58, 5.03, 20.7], [8.57, 7.97, 21.26], [11.03, 6.33, 21.83], [6.15, 4.71, 22.42], [8.59, 3.06, 22.94], [8.61, 5.99, 23.52], [6.09, 10.64, 2.15], [6.07, 7.71, 2.72], [3.66, 9.35, 3.26], [8.54, 10.96, 3.85], [8.52, 8.03, 4.42], [6.09, 9.66, 4.98], [6.08, 6.73, 5.56], [3.66, 8.35, 6.11], [8.54, 9.98, 6.67], [6.11, 11.61, 7.23], [6.09, 8.68, 7.84], [6.11, 5.74, 8.37], [3.66, 7.36, 8.95], [8.53, 9.0, 9.52], [6.06, 10.72, 10.16], [6.12, 7.74, 10.68], [3.52, 9.23, 11.28], [8.57, 10.98, 11.61], [8.42, 8.08, 13.15], [5.94, 9.69, 12.86], [8.56, 10.97, 14.08], [3.61, 9.29, 14.37], [6.09, 7.68, 15.08], [6.1, 10.6, 15.64], [8.54, 8.96, 16.16], [3.65, 7.33, 16.73], [3.66, 10.26, 17.31], [6.11, 8.64, 17.87], [6.12, 11.57, 18.46], [8.56, 9.93, 19.0], [3.68, 8.3, 19.58], [6.12, 6.67, 20.12], [6.14, 9.6, 20.71], [6.13, 12.54, 21.26], [8.59, 10.9, 21.83], [3.7, 9.28, 22.41], [6.14, 7.64, 22.94], [6.17, 10.56, 23.52], [-0.11, 1.53, 2.19], [2.42, 7.71, 2.75], [2.38, 4.82, 3.24], [-0.05, 6.39, 3.87], [-0.01, 3.47, 4.38], [-0.0, 0.5, 4.99], [2.44, 6.71, 5.56], [2.44, 3.78, 6.1], [-0.02, 5.42, 6.66], [-0.03, 2.48, 7.23], [2.43, 8.67, 7.8], [2.43, 5.7, 8.41], [2.48, 2.8, 8.93], [0.01, 4.41, 9.45], [2.53, 7.54, 10.62], [2.41, 3.06, 11.82], [0.04, 6.22, 11.57], [-0.23, 0.59, 12.83], [-0.06, 6.38, 14.1], [2.22, 4.72, 14.33], [2.47, 7.65, 14.96], [-0.03, 1.48, 15.61], [-0.02, 4.34, 16.12], [2.48, 2.77, 16.81], [2.43, 5.7, 17.27], [2.44, 8.62, 17.87], [0.01, 2.42, 18.47], [-0.01, 5.36, 18.99], [2.47, 3.73, 19.59], [2.46, 6.66, 20.1], [0.02, 0.46, 20.69], [0.04, 3.38, 21.29], [-0.0, 6.32, 21.78], [2.48, 4.74, 22.46], [2.48, 7.63, 22.92], [0.02, 1.45, 23.61], [7.22, 1.53, 2.18], [9.75, 7.71, 2.74], [9.71, 4.82, 3.25], [7.28, 6.4, 3.88], [7.32, 3.48, 4.37], [7.32, 0.5, 4.99], [9.78, 6.71, 5.55], [9.77, 3.78, 6.09], [7.32, 5.42, 6.68], [7.32, 2.48, 7.22], [9.73, 8.69, 7.78], [9.74, 5.72, 8.39], [9.78, 2.82, 8.87], [7.37, 4.4, 9.52], [7.34, 1.51, 10.03], [9.88, 7.64, 10.57], [9.61, 4.73, 11.31], [7.24, 6.33, 11.57], [6.97, 3.46, 12.85], [7.18, 0.57, 12.88], [7.3, 6.43, 14.1], [9.62, 4.72, 14.37], [9.81, 7.66, 14.94], [7.31, 1.49, 15.68], [7.31, 4.36, 16.12], [9.79, 2.76, 16.78], [9.76, 5.7, 17.27], [9.77, 8.64, 17.86], [7.34, 2.43, 18.49], [7.32, 5.37, 18.99], [9.81, 3.73, 19.58], [9.79, 6.66, 20.09], [7.35, 0.45, 20.71], [7.37, 3.39, 21.28], [7.33, 6.32, 21.79], [9.81, 4.74, 22.46], [9.81, 7.63, 22.91], [7.36, 1.45, 23.62], [4.78, 6.1, 2.19], [7.31, 12.28, 2.74], [7.27, 9.38, 3.24], [4.84, 10.96, 3.88], [4.88, 8.05, 4.38], [4.87, 5.08, 4.97], [7.32, 11.28, 5.56], [7.32, 8.35, 6.11], [4.86, 9.98, 6.7], [4.87, 7.06, 7.24], [7.33, 13.26, 7.76], [7.33, 10.29, 8.37], [7.34, 7.39, 8.94], [4.91, 9.02, 9.62], [4.83, 6.01, 10.05], [7.44, 12.25, 10.53], [7.12, 9.46, 11.37], [2.47, 10.54, 10.09], [4.59, 8.12, 12.73], [4.67, 5.18, 12.86], [4.86, 10.92, 14.11], [7.25, 9.32, 14.44], [7.32, 12.24, 14.98], [4.86, 6.04, 15.64], [4.87, 8.92, 16.12], [7.35, 7.34, 16.79], [7.31, 10.28, 17.29], [7.35, 13.21, 17.9], [4.89, 7.0, 18.46], [4.88, 9.92, 19.0], [7.36, 8.3, 19.59], [7.34, 11.23, 20.1], [4.91, 5.03, 20.7], [4.93, 7.96, 21.28], [4.88, 10.89, 21.78], [7.37, 9.32, 22.45], [7.37, 12.2, 22.92], [4.91, 6.02, 23.61], [-0.17, 3.42, 12.35]]}, "run_times": ["search for forms and paths on the learned potential PET-MAD (263 atoms): 11,692 s on 16 vCPUs (Intel Xeon).", "r²SCAN relaxations of forms, paths and saddles in the DFT code, 12 runs (263 atoms): 28 to 328 s each on one H100.", "force constants on the learned potential PET-MAD, from which DFT's optimiser starts, 10 runs (263 atoms): 66 to 445 s each on 8 vCPUs (AMD EPYC, Intel Xeon).", "search for forms and paths on the learned potential PET-MAD, 10 runs (127 to 263 atoms): 2 to 3,133 s each on 8 vCPUs (AMD EPYC, Intel Xeon).", "r²SCAN single point, with a search for lower electronic states, in the DFT code, 11 runs (127 to 432 atoms): 41 to 187 s each on one H100.", "PBEsol stresses of the perfect crystal, for its lattice, in the DFT code (2 atoms): 5 s on 16 vCPUs (AMD EPYC).", "PBEsol single point, with a search for lower electronic states, in the DFT code, 5 runs (263 to 264 atoms): 37 to 46 s each on one H100.", "RPBE stresses of the perfect crystal, for its lattice, in the DFT code (2 atoms): 5 s on 16 vCPUs (AMD EPYC).", "RPBE single point, with a search for lower electronic states, in the DFT code, 6 runs (127 to 264 atoms): 26 to 48 s each on one H100.", "r²SCAN relaxations of forms, paths and saddles in the DFT code, 4 runs (127 atoms): 326 to 825 s each on 8 vCPUs (AMD EPYC).", "r²SCAN single point, with a search for lower electronic states, in the DFT code, 5 runs (127 atoms): 30 to 36 s each on one H200.", "PBEsol single point, with a search for lower electronic states, in the DFT code, 3 runs (127 atoms): 23 to 25 s each on one H200.", "RPBE single point, with a search for lower electronic states, in the DFT code, 2 runs (127 atoms): 23 to 25 s each on one H200.", "r²SCAN single point, with a search for lower electronic states, in the DFT code (128 atoms): 316 s on 16 vCPUs (AMD EPYC).", "PBEsol single point, with a search for lower electronic states, in the DFT code (128 atoms): 151 s on 16 vCPUs (AMD EPYC).", "RPBE single point, with a search for lower electronic states, in the DFT code (128 atoms): 141 s on 16 vCPUs (AMD EPYC).", "r²SCAN relaxation (127 atoms): 120 s on 8 vCPUs (AMD EPYC).", "r²SCAN relaxation (431 atoms): 25 s on one H100."]}